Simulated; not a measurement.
{"subject": "GaN with Al on 2.78% of the Ga sites (1.2×10²¹ cm⁻³)", "series": ["Dopants on 2.78% of the Ga sites of GaN (1.2×10²¹ cm⁻³)", "Al on Ga in GaN"], "host": {"name": "GaN", "space_group": "P6_3mc", "conventional_vectors_ang": {"a": [1.592, 2.757, 0.0], "b": [1.592, -2.757, 0.0], "c": [0.0, 0.0, -5.184]}, "about": "Its lattice was relaxed beforehand in our DFT code, with r²SCAN.", "conduction_edge_at": "Γ", "valence_edge_at": "Γ"}, "cell": {"about": "One neutral dopant in a periodic cell with the undoped lattice, so the dopants form an ordered array, all of them substitutional, with no pairs, clusters or compensating defects. It doesn't show whether so much can be dissolved, or how much of it would be active in a real sample. In particular, one neutral dopant can't form a negative DX centre by taking another's electron.", "formula": "Ga35N36Al", "nearest_dopants_apart_ang": 9.6, "vectors_ang": [[4.776, -8.272, 0.0], [-4.776, -8.272, 0.0], [0.0, 0.0, -10.369]]}, "structure": {"method": "r²SCAN in VASP 6.6.1 (our patched build), on a k-mesh of 3×3×3, through Γ, with our own optimiser. PBEsol first relaxed 6 starts with no symmetry in a cell of 72 atoms: the dopant on its site, with its neighbours moved out or in, with a bond broken in either of two ways, and shaken. r²SCAN then relaxed the lowest few there, each with the symmetry that it nearly had, and the best once more with no symmetry and a bond stretched. A form with less symmetry is taken only if it's lower by about 0.03 eV. In r²SCAN, a dopant whose valence differs from the replaced atom's began with a moment, and unless one is given lost it, or was lower without it. A hybrid's own relaxation, which wasn't run, might trap a carrier that this leaves free.", "site": "Ga site, beside 4 N", "point_group": "3m", "keeps_the_site's_symmetry": true, "dopant's_move_ang": 0.0, "bonds_ang": ["N 1.893", "N 1.893", "N 1.893", "N 1.899"], "the_replaced_atom's_bonds_ang": ["N 1.946", "N 1.946", "N 1.946", "N 1.954"], "atoms_near_the_dopant_ang": ["Al 0.000 0.000 0.000", "N 0.000 1.790 -0.617", "N -1.550 -0.895 -0.617", "N 1.550 -0.895 -0.617", "N 0.000 0.000 1.899", "Ga 0.000 1.834 -2.577", "Ga -1.588 -0.917 -2.577", "Ga 1.588 -0.917 -2.577", "Ga 0.000 1.830 2.584", "Ga -1.585 -0.915 2.584", "Ga 1.585 -0.915 2.584", "Ga -1.589 -2.750 0.001", "Ga 1.588 2.751 0.001", "Ga 1.589 -2.750 0.001", "Ga 3.176 -0.001 0.001", "Ga -1.588 2.751 0.001", "Ga -3.176 -0.001 0.001", "N 0.000 0.000 -3.230", "N 0.000 -3.676 -0.638", "N 3.184 1.838 -0.638", "N -3.184 1.838 -0.638", "N -1.592 -2.757 1.955", "N 1.592 2.757 1.955", "N 1.592 -2.757 1.955", "N 3.184 0.000 1.955", "N -1.592 2.757 1.955", "N -3.184 0.000 1.955"]}, "lattice_strain": {"method": "r²SCAN in VASP 6.6.1 (our patched build): the doped cell's stress, less the undoped cell's and corrected for the plane waves' cutoff and the forces left on its atoms, over the host's stiffness. This is the strain that would free the cell, to first order, averaged over the dopant's orientations. It includes the free carriers' own effect. The bands below are at the undoped lattice, and the gap's further change is the undoped host's under this strain, in r²SCAN.", "known_error": "Against measured lattices, for 17 dopants in Si, Ge, diamond, GaAs, GaSb and two oxides, the median error in the strain over the dopants' density was 0.25 Å³, or 9%, with every sign right, which passed our check. In those oxides, Nb's in SrTiO₃ was 1% too large, and Sn's in In₂O₃ 37% too small. It has no layered host.", "mean_linear_strain_percent": -0.086, "by_axis_percent": {"across c": -0.077, "along c": -0.102}, "linear_strain_over_the_dopants'_density_ang3": -0.7, "gap's_further_change_eV": 0.019}, "bands": {"method": "Each method is a self-consistent run in VASP 6.6.1 (our patched build) on the structure above, with a Gaussian smearing of 0.08 eV and no spin–orbit coupling. Our own script unfolds its orbitals by projecting them on the host's Bloch states. A doped cell's band edge is where most of the weight of the host's edge state has gone, so the dopant's own states may lie in the gap beyond it. Where the dopant splits degenerate states, an edge or valley is the mean of those that fold onto one k-point of the cell. Changes are from the same cell with no dopant, and an edge's own shift is against the mean potential at the cores of the host's atoms beyond the dopant's neighbours. A share on an atom is that of the weight within all the atoms' spheres. Carriers count as free where over half of their orbital (or 35%, if that gives a whole number of them) lies on the host's few states nearest the edge, or nearly all on its nearest dozen, and the edge itself holds some. Two filled orbitals that share one such state evenly count as one. The plane waves reach 430 eV, with the PAW files Al_GW, Ga_d_GW and N_GW. The array folds host states near the conduction edge onto each other, and the dopant's self-consistent potential mixes them. The scattering potential is the root-mean-square matrix element between those that first become nearly level, about 1.21 eV from the edge and 0.61 Å⁻¹ apart, times the cell's volume. Where a second band is nearly level at the same wavevector, the mean includes the element with it too, which may be zero by symmetry. In the Born approximation the rate of scattering between them goes as its square. It isn't a mobility, and says nothing of scattering between other states. It's left out where the dopant mixes them strongly with further levels.", "known_error": "For 11 isovalent dopants in tetrahedral hosts and In₂O₃, HSE06's change of gap, with the lattice free, always had the measured sign, and a median error of 0.02 eV, or 18% (15 to 34% in the meta-GGAs). It missed our check on the differences between one host's dopants. In our tests on F in ZnO and Al in Si, a cutoff of 620 eV with finer grids moved the meta-GGAs' change of gap, Fermi level and mass by at most 1%. For Al in 54 atoms of Si, a finer k-mesh moved HSE06's by 3%, 1% and under 1%. The array's shape matters. For 147 dopants in two shapes of cell, scaled to one concentration, r²SCAN's change of gap differed by a median of 0.012 eV (28% of it), and for one in ten by over 0.04 eV, or more than its own size. ", "HSE06, a screened hybrid": {"k_mesh": "2×2×2, shifted off Γ", "spin": "It was run without spin.", "outcome": "It gives no free carriers.", "undoped_gap_eV": 3.199, "gap_change_eV": 0.042, "conduction_edge": {"shift_eV": 0.024, "weight_kept_percent": 100, "on_the_dopant_percent": 0.5}, "valence_edge": {"shift_eV": -0.018, "weight_kept_percent": 99, "on_the_dopant_percent": 0.3}, "gap_between_the_cell's_filled_and_empty_bands_at_the_k_points_run_eV": 3.24, "conduction_band_at_the_level_that_one_electron_for_each_dopant_would_reach": {"slope_over_the_undoped_band's": 1.0, "with_only_the_seven_nearest_put_down_to_the_array": 1.0, "with_the_array's_own_slowing": 0.99, "weight_kept_percent": 100, "on_the_dopant_percent": 0.4, "on_the_replaced_atom_when_undoped_percent": 1.0}, "scattering_potential_for_electrons_eV_ang3": 17.0}, "r²SCAN, a meta-GGA": {"k_mesh": "4×4×4, shifted off Γ", "spin": "It was run without spin.", "outcome": "It gives no free carriers.", "undoped_gap_eV": 2.327, "gap_change_eV": 0.046, "conduction_edge": {"shift_eV": 0.026, "weight_kept_percent": 100, "on_the_dopant_percent": 0.5}, "valence_edge": {"shift_eV": -0.019, "weight_kept_percent": 99, "on_the_dopant_percent": 0.2}, "gap_between_the_cell's_filled_and_empty_bands_at_the_k_points_run_eV": 2.372, "conduction_band_at_the_level_that_one_electron_for_each_dopant_would_reach": {"slope_over_the_undoped_band's": 1.0, "with_only_the_seven_nearest_put_down_to_the_array": 1.0, "with_the_array's_own_slowing": 0.99, "weight_kept_percent": 100, "on_the_dopant_percent": 0.3, "on_the_replaced_atom_when_undoped_percent": 1.0}, "scattering_potential_for_electrons_eV_ang3": 18.0}, "TASK, a meta-GGA made for band gaps": {"k_mesh": "4×4×4, shifted off Γ", "spin": "It was run without spin.", "outcome": "It gives no free carriers.", "undoped_gap_eV": 2.987, "gap_change_eV": 0.051, "conduction_edge": {"shift_eV": 0.03, "weight_kept_percent": 100, "on_the_dopant_percent": 0.4}, "valence_edge": {"shift_eV": -0.021, "weight_kept_percent": 99, "on_the_dopant_percent": 0.2}, "gap_between_the_cell's_filled_and_empty_bands_at_the_k_points_run_eV": 3.037, "conduction_band_at_the_level_that_one_electron_for_each_dopant_would_reach": {"slope_over_the_undoped_band's": 1.0, "with_only_the_seven_nearest_put_down_to_the_array": 0.99, "with_the_array's_own_slowing": 0.99, "weight_kept_percent": 99, "on_the_dopant_percent": 0.3, "on_the_replaced_atom_when_undoped_percent": 1.0}, "scattering_potential_for_electrons_eV_ang3": 21.0}, "LAK, a meta-GGA made for gaps and bonding": {"k_mesh": "4×4×4, shifted off Γ", "spin": "It was run without spin.", "outcome": "It gives no free carriers.", "undoped_gap_eV": 2.704, "gap_change_eV": 0.046, "conduction_edge": {"shift_eV": 0.026, "weight_kept_percent": 100, "on_the_dopant_percent": 0.5}, "valence_edge": {"shift_eV": -0.02, "weight_kept_percent": 99, "on_the_dopant_percent": 0.2}, "gap_between_the_cell's_filled_and_empty_bands_at_the_k_points_run_eV": 2.748, "conduction_band_at_the_level_that_one_electron_for_each_dopant_would_reach": {"slope_over_the_undoped_band's": 1.0, "with_only_the_seven_nearest_put_down_to_the_array": 1.0, "with_the_array's_own_slowing": 0.99, "weight_kept_percent": 100, "on_the_dopant_percent": 0.4, "on_the_replaced_atom_when_undoped_percent": 1.0}, "scattering_potential_for_electrons_eV_ang3": 19.0}, "agreement": "The methods agree on the number of free carriers. At the undoped lattice the gap widens in HSE06, r²SCAN, TASK and LAK."}, "run_times": ["PBEsol relaxation of a doped cell in VASP, 6 runs (72 atoms): 257 to 372 s each on 8 vCPUs (AMD EPYC).", "r²SCAN relaxation of a doped cell in VASP, 2 runs (72 atoms): 826 to 1,934 s each on 32 vCPUs (AMD EPYC).", "r²SCAN stress of the doped cell in VASP (72 atoms): 1,246 s on 16 vCPUs (AMD EPYC).", "r²SCAN stress of the undoped cell in VASP (72 atoms): 1,256 s on 16 vCPUs (AMD EPYC).", "r²SCAN bands of the doped cell in VASP (72 atoms): 419 s on 32 vCPUs (AMD EPYC).", "r²SCAN bands of the undoped cell in VASP (72 atoms): 495 s on 32 vCPUs (AMD EPYC).", "TASK bands of the doped cell in VASP (72 atoms): 734 s on 32 vCPUs (Intel Xeon).", "TASK bands of the undoped cell in VASP (72 atoms): 586 s on 32 vCPUs (AMD EPYC).", "LAK bands of the doped cell in VASP (72 atoms): 546 s on 32 vCPUs (AMD EPYC).", "LAK bands of the undoped cell in VASP (72 atoms): 437 s on 32 vCPUs (AMD EPYC).", "HSE06 bands of the doped cell in VASP (72 atoms): 4,296 s on 32 vCPUs (Intel Xeon).", "HSE06 bands of the undoped cell in VASP (72 atoms): 3,300 s on 32 vCPUs (AMD EPYC)."]}